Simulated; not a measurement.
{"material": "amorphous SiO₂/largely crystalline HfO₂ with an oxide layer of 75% Ac and 25% Sr", "family": "dipole layers between amorphous silica and largely crystalline hafnia", "design": {"dopant": "Ac", "codopant": "Sr", "share": 25}, "added_cations_1e14_per_cm2": {"Ac": 5.44, "Sr": 1.81}, "method": "Learned potentials made this structure. NEP89 quenched the two films, and PET-MAD relaxed them, and then, with every mass set to 25 u, melted the middle of the stack at 5000 K, held it at 3200 K for 4.5 ps, cooled it to 1400 K in 9 ps and then to 100 K, and relaxed it. r²SCAN at 500 eV (PAW, Γ point, dipole correction) then relaxed it for up to 12 steps, towards 0.12 eV/Å. Atoms tagged 0 stayed where the potentials put them, and those tagged 2 moved as one body. The undoped stacks' and crystalline oxides' values were calculated beforehand in the DFT code, with the same PAW files. A threshold shift is the vacuum step of a blank, which is the same stack with a layer of HfO₂, less this stack's.", "check_against_measurements": "This method missed its check: for six elements, differences between mean shifts were 0.32 V off, where 0.25 was allowed and predicting no change gives 0.44. That supports a large change's direction, and not its size. The other quantities are unchecked. No measured shift was compared for Ac. Measured with Sr alone, in other stacks: the most negative of five caps of unknown dose (Kirsch et al., Applied Physics Letters, 2008), whose shifts were 0.25 to 0.6 V in size (Sivasubramani et al., VLSI Symposium 2007).", "limits": "There is no silicon channel, gate metal or fixed charge, and the layer was put at the interface by hand. The potentials have no explicit long-range electrostatics. PET-MAD's energies favour large dipoles more than r²SCAN's do, so it probably exaggerates differences between layers. The slab's free faces can set its gap. The melt's height is fixed by an assumed volume for each oxide, which the added thickness mostly repeats.", "note": "This is one small glass. Its step scatters from glass to glass by 0.6 to 1.2 V, depending on the layer, so only the mean of many is a prediction. A state's shares are as the DFT code divides it among the atoms, and another division would give other shares.", "zero_of_the_shifts": "The blank only adds HfO₂ to HfO₂, which should shift nothing, yet its vacuum step lies 0.26 ± 0.05 V from that of the stack with no layer, for an unknown cause. So the zero of these shifts is unsure by about that much, and those from the blank were mostly more negative than the measured ones.", "threshold_shift_of_all_cells_V": {"mean": -0.721, "standard_error": 0.079, "cells": 128, "mean_from_the_stack_with_no_layer": -0.456}, "r2SCAN": {"vacuum_step_hafnia_less_silica_eV": -0.61, "slab_gap_eV": 3.799, "highest_filled_state_shares": {"O": 0.92, "Si": 0.0, "Hf": 0.01, "Ac": 0.06, "Sr": 0.0}, "lowest_empty_state_shares": {"O": 0.42, "Si": 0.0, "Hf": 0.58, "Ac": 0.0, "Sr": 0.0}, "threshold_shift_V": -1.017, "largest_force_left_eV_per_angstrom": 0.564, "dopants": {"Ac": {"effective_coordination_number": 4.85, "oxygen_bond_angstrom": 2.491, "share_of_its_oxygens_on_Si": 0.5, "share_of_its_oxygens_on_Hf": 0.41}, "Sr": {"effective_coordination_number": 6.75, "oxygen_bond_angstrom": 2.617, "share_of_its_oxygens_on_Si": 0.29, "share_of_its_oxygens_on_Hf": 0.86}}, "Si_O_Si_bridges": 43, "oxygens_on_one_Si": 10, "O_O_bonds": 0}, "structure_from_the_learned_potentials": {"cell_angstrom": [10.5, 10.5, 30.0], "elements": "O O O Si O Si Si Si O O O O O O Si O Si Si O O O O O O Si O Si O O Si Si Si O Si O O O Si Si O O O O O O O O Si O O O Si O Si O O O O O O Si O Si O Si O Si O Si O Si O O O O O O O Hf O O O O O O Hf Hf Hf O Hf O Hf O O Hf O O O O O O O O O O Hf O O Hf O O O O Hf O Hf Hf O O O O Hf O Hf O O Hf O O O Hf Hf O O Hf Hf Hf Hf O Hf Hf O O Hf Ac O Ac Ac Sr Sr O O O O O O O Ac O O Ac Ac O", "tags": "1010001111111110011110001100010101011111001110111010111000000010011100001121121121221222111112221212112112221122111122222121122111112122222122211111111111111111111", "positions_angstrom": [[6.014, 7.592, 11.519], [4.009, 0.845, 5.901], [1.388, 1.617, 12.234], [4.506, 9.771, 6.016], [3.148, 3.468, 6.368], [2.521, 4.906, 6.965], [3.21, 5.066, 9.921], [9.158, 2.946, 9.405], [5.484, 9.832, 12.679], [1.054, 7.883, 12.212], [10.39, 2.722, 10.447], [2.179, 0.405, 16.121], [2.192, 5.977, 10.846], [0.051, 0.189, 14.706], [9.292, 0.24, 13.688], [4.399, 2.02, 8.261], [7.486, 9.611, 6.207], [4.147, 2.364, 9.872], [3.828, 2.326, 15.64], [3.695, 1.215, 10.975], [9.486, 9.568, 12.612], [7.993, 0.663, 6.066], [10.472, 0.589, 6.451], [8.596, 8.468, 5.793], [5.111, 8.997, 11.392], [7.006, 5.378, 10.274], [9.773, 7.464, 6.349], [3.448, 8.718, 5.305], [9.188, 4.302, 8.478], [2.979, 1.649, 12.423], [3.411, 1.947, 6.964], [9.894, 8.094, 12.104], [0.634, 7.739, 5.46], [0.053, 2.52, 12.073], [2.069, 1.305, 7.622], [3.309, 0.623, 13.668], [3.569, 8.335, 11.408], [0.67, 10.206, 16.127], [2.141, 7.635, 11.039], [7.936, 2.956, 10.42], [2.666, 6.396, 6.257], [0.243, 10.16, 8.846], [9.637, 8.196, 10.47], [5.485, 3.057, 10.419], [3.661, 3.036, 12.884], [9.349, 5.873, 6.276], [5.586, 9.724, 10.007], [3.589, 0.761, 15.296], [1.619, 8.155, 9.626], [8.902, 1.745, 8.344], [9.329, 1.661, 12.828], [9.834, 4.478, 6.99], [4.562, 5.622, 10.614], [6.77, 3.9, 10.971], [0.218, 3.891, 12.898], [1.863, 9.152, 7.145], [10.144, 7.732, 7.926], [6.03, 9.548, 5.434], [9.42, 3.087, 6.185], [0.948, 4.583, 7.139], [9.185, 1.55, 6.744], [3.348, 5.159, 8.322], [5.878, 6.52, 10.293], [7.209, 9.273, 7.77], [2.166, 7.961, 6.031], [10.205, 0.439, 17.238], [0.097, 8.575, 9.22], [6.785, 3.929, 12.563], [1.078, 0.036, 7.506], [4.611, 9.432, 7.614], [5.838, 8.989, 8.568], [5.655, 7.423, 8.957], [3.763, 7.917, 16.249], [3.05, 5.046, 16.206], [1.692, 4.325, 24.643], [10.171, 4.057, 16.596], [9.859, 5.815, 19.251], [4.131, 0.816, 24.693], [2.238, 9.448, 20.528], [3.101, 0.804, 20.908], [1.727, 2.578, 22.686], [8.38, 2.237, 18.963], [1.691, 0.825, 24.639], [6.944, 7.819, 24.644], [1.537, 6.548, 18.262], [5.569, 4.319, 23.17], [0.321, 4.322, 23.167], [8.237, 6.068, 24.267], [8.134, 4.353, 20.388], [1.857, 2.73, 20.546], [8.544, 10.16, 19.725], [1.333, 6.048, 20.233], [5.717, 2.439, 18.789], [4.134, 4.318, 24.694], [5.568, 0.817, 23.171], [9.382, 0.821, 24.695], [6.727, 2.721, 15.572], [1.729, 9.57, 22.685], [3.52, 9.619, 18.905], [9.385, 4.32, 24.693], [0.477, 2.79, 18.979], [0.072, 7.476, 21.061], [9.7, 2.573, 22.877], [4.93, 6.534, 18.625], [0.485, 1.146, 21.038], [8.235, 9.568, 24.269], [9.705, 9.573, 22.88], [4.452, 2.568, 22.88], [10.039, 0.876, 19.295], [0.506, 4.341, 21.112], [6.979, 6.07, 22.684], [9.703, 6.07, 22.874], [5.504, 7.854, 21.081], [9.152, 4.114, 18.349], [2.841, 7.457, 20.6], [2.054, 6.895, 16.421], [8.234, 2.57, 24.27], [4.454, 9.567, 22.877], [6.98, 9.564, 22.686], [6.944, 4.322, 24.64], [1.693, 7.818, 24.637], [6.919, 9.374, 20.533], [1.73, 6.066, 22.681], [4.926, 8.374, 17.824], [3.033, 2.289, 18.866], [4.454, 6.068, 22.877], [0.318, 0.823, 23.17], [5.93, 0.886, 20.982], [5.956, 9.945, 18.83], [5.562, 4.366, 21.018], [4.441, 0.916, 19.418], [6.827, 2.821, 20.414], [9.385, 7.818, 24.69], [0.758, 9.681, 19.327], [0.321, 7.819, 23.165], [5.572, 7.817, 23.17], [2.985, 6.067, 24.266], [2.984, 2.569, 24.268], [4.134, 7.817, 24.694], [8.759, 6.152, 20.939], [2.985, 9.566, 24.268], [6.977, 2.568, 22.687], [6.941, 0.818, 24.64], [4.477, 6.102, 20.503], [9.523, 5.146, 14.432], [4.911, 10.414, 15.674], [6.038, 8.262, 14.522], [1.84, 3.059, 16.919], [7.251, 0.792, 17.014], [9.673, 8.122, 18.373], [7.699, 4.984, 17.424], [5.272, 5.947, 14.581], [2.956, 3.488, 10.126], [1.162, 6.138, 14.763], [2.923, 4.724, 20.264], [9.107, 7.002, 12.957], [0.739, 8.61, 16.35], [6.169, 1.847, 13.576], [7.87, 7.628, 20.094], [6.594, 8.344, 16.764], [5.565, 4.443, 16.691], [3.268, 5.207, 13.654], [7.871, 0.122, 14.452]]}, "structure_after_r2SCAN": {"cell_angstrom": [10.5, 10.5, 30.0], "elements": "O O O Si O Si Si Si O O O O O O Si O Si Si O O O O O O Si O Si O O Si Si Si O Si O O O Si Si O O O O O O O O Si O O O Si O Si O O O O O O Si O Si O Si O Si O Si O Si O O O O O O O Hf O O O O O O Hf Hf Hf O Hf O Hf O O Hf O O O O O O O O O O Hf O O Hf O O O O Hf O Hf Hf O O O O Hf O Hf O O Hf O O O Hf Hf O O Hf Hf Hf Hf O Hf Hf O O Hf Ac O Ac Ac Sr Sr O O O O O O O Ac O O Ac Ac O", "tags": "1010001111111110011110001100010101011111001110111010111000000010011100001121121121221222111112221212112112221122111122222121122111112122222122211111111111111111111", "positions_angstrom": [[6.146, 7.574, 11.487], [4.009, 0.845, 5.901], [1.671, 1.748, 12.159], [4.506, 9.771, 6.016], [3.148, 3.468, 6.368], [2.521, 4.906, 6.965], [3.296, 5.09, 9.932], [9.258, 2.937, 9.395], [5.767, 9.814, 12.667], [1.226, 8.043, 12.168], [10.611, 2.631, 10.232], [2.505, 0.732, 16.0], [2.334, 6.055, 10.827], [0.494, 0.27, 14.391], [9.642, 0.411, 13.514], [4.399, 2.02, 8.261], [7.486, 9.611, 6.207], [4.297, 2.426, 9.842], [4.453, 2.438, 15.451], [3.997, 1.313, 11.001], [9.631, 9.705, 12.427], [7.993, 0.663, 6.066], [10.472, 0.589, 6.451], [8.596, 8.468, 5.793], [5.261, 9.012, 11.413], [7.166, 5.446, 10.126], [9.773, 7.464, 6.349], [3.448, 8.718, 5.305], [9.188, 4.302, 8.478], [3.252, 1.804, 12.423], [3.411, 1.947, 6.964], [10.096, 8.211, 12.062], [0.634, 7.739, 5.46], [0.328, 2.633, 11.874], [2.069, 1.305, 7.622], [3.675, 0.748, 13.623], [3.72, 8.362, 11.385], [1.058, 10.417, 15.873], [2.279, 7.7, 10.998], [8.17, 3.064, 10.561], [2.666, 6.396, 6.257], [0.243, 10.16, 8.846], [9.75, 8.14, 10.458], [5.712, 3.14, 10.051], [3.876, 3.218, 12.852], [9.349, 5.873, 6.276], [5.678, 9.731, 10.001], [3.977, 0.907, 15.25], [1.719, 8.183, 9.575], [8.902, 1.745, 8.344], [9.615, 1.793, 12.655], [9.834, 4.478, 6.99], [4.698, 5.608, 10.582], [6.865, 3.978, 10.827], [0.344, 4.077, 12.526], [1.863, 9.152, 7.145], [10.144, 7.732, 7.926], [6.03, 9.548, 5.434], [9.42, 3.087, 6.185], [0.948, 4.583, 7.139], [9.185, 1.55, 6.744], [3.348, 5.159, 8.322], [5.998, 6.526, 10.246], [7.209, 9.273, 7.77], [2.166, 7.961, 6.031], [10.462, 0.551, 16.914], [0.174, 8.563, 9.203], [6.586, 4.098, 12.387], [1.078, 0.036, 7.506], [4.611, 9.432, 7.614], [5.838, 8.989, 8.568], [5.655, 7.423, 8.957], [4.182, 8.111, 15.796], [3.86, 5.356, 15.82], [2.209, 4.678, 24.264], [10.673, 3.927, 16.288], [10.373, 6.2, 18.885], [4.648, 1.169, 24.314], [2.746, 9.8, 20.115], [3.624, 1.153, 20.528], [2.244, 2.932, 22.307], [8.943, 2.58, 18.677], [2.208, 1.178, 24.26], [7.46, 8.173, 24.265], [2.146, 6.456, 17.847], [6.085, 4.672, 22.791], [0.837, 4.675, 22.788], [8.753, 6.421, 23.888], [8.609, 4.747, 19.946], [2.418, 3.074, 20.178], [9.044, 10.505, 19.424], [1.842, 6.367, 19.858], [6.311, 2.768, 18.431], [4.65, 4.671, 24.315], [6.085, 1.17, 22.792], [9.898, 1.174, 24.316], [7.38, 3.067, 15.318], [2.246, 9.923, 22.306], [4.032, 9.964, 18.55], [9.901, 4.673, 24.314], [1.054, 3.062, 18.638], [0.583, 7.822, 20.696], [10.216, 2.926, 22.498], [5.448, 6.952, 18.23], [1.021, 1.427, 20.689], [8.752, 9.921, 23.89], [10.222, 9.926, 22.501], [4.968, 2.921, 22.501], [10.565, 1.177, 18.954], [0.978, 4.677, 20.733], [7.495, 6.424, 22.305], [10.22, 6.424, 22.495], [5.995, 8.206, 20.726], [9.774, 4.409, 18.048], [3.326, 7.802, 20.177], [2.51, 7.119, 16.038], [8.75, 2.923, 23.891], [4.97, 9.92, 22.498], [7.496, 9.918, 22.308], [7.46, 4.675, 24.261], [2.21, 8.172, 24.258], [7.383, 9.716, 20.152], [2.246, 6.42, 22.302], [5.424, 8.824, 17.213], [3.635, 2.706, 18.552], [4.97, 6.421, 22.498], [0.834, 1.177, 22.791], [6.424, 1.227, 20.618], [6.47, 10.269, 18.457], [6.086, 4.726, 20.633], [4.966, 1.25, 19.034], [7.35, 3.175, 20.067], [9.902, 8.171, 24.311], [1.26, 9.976, 18.916], [0.837, 8.172, 22.786], [6.088, 8.17, 22.791], [3.501, 6.42, 23.887], [3.5, 2.923, 23.89], [4.65, 8.17, 24.315], [9.272, 6.513, 20.561], [3.501, 9.92, 23.889], [7.494, 2.922, 22.308], [7.457, 1.172, 24.261], [4.988, 6.497, 20.07], [9.823, 5.096, 14.393], [5.217, 10.56, 15.824], [7.186, 8.337, 14.099], [2.514, 3.525, 16.567], [7.859, 1.131, 16.783], [9.978, 8.476, 17.963], [8.564, 5.438, 16.888], [6.244, 6.164, 14.457], [3.095, 3.514, 10.157], [1.634, 6.104, 14.588], [3.434, 5.049, 19.997], [9.303, 7.216, 13.019], [1.222, 8.818, 16.096], [6.422, 1.991, 13.559], [8.348, 7.969, 19.749], [7.225, 8.637, 16.441], [6.249, 4.864, 16.581], [4.206, 5.568, 13.453], [8.272, 0.304, 14.359]]}, "run_times": ["melt and quench of 2 cells with the learned potential PET-MAD, 64 runs (163 atoms): 2,123 to 6,211 s each on 4 vCPUs (AMD EPYC, Intel Xeon).", "r²SCAN relaxation, 128 runs (163 atoms): 343 to 2,501 s each on 16 vCPUs (AMD EPYC, Intel Xeon).", "HSE06 single point, 4 runs (163 atoms): 776 to 2,224 s each on 16 vCPUs (AMD EPYC, Intel Xeon)."]}